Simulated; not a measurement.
{"formula": "Rb3Mn4F12", "space_group": "Im-3m", "property": "magnetic ground state among collinear orders", "method": {"name": "r²SCAN+U (U = 1.7 eV on Mn)", "program": "dft", "known_error": "On oxides and halides with a U in our tests, it told rightly whether a magnet has a net moment or is an antiferromagnet in 158 of 184, missed measured ordered moments by 0.3 μB on average, and gave an order to 10 of 11 that really have none. Its competing phases and elements may have used any of our builds. Put on one zero, their energies agreed within 0.13 meV per atom in nine of ten, but about one magnetic run in fifty ended in another state."}, "notes": ["The moments are spins alone, and a site's is that within a sphere whose radius is about 0.4 of its atom's shortest bond.", "The polarisation is averaged over about 0.1 eV."], "caution": "Some of these results are doubtful; see the notes after them.", "structure": {"cell": {"a": 8.307}, "sites": [["Rb", "6b", 0, 0.5, 0.5], ["Mn", "8c", 0.25, 0.25, 0.25], ["F", "24h", 0, 0.2552, 0.2552]], "relaxed_in": "r²SCAN+U (U = 1.7 eV on Mn)", "starting_structure": "a calculated one from the Alexandria database"}, "values": {"magnetic_order": "ferromagnetic", "kind_of_order_is_decided_in_this_method": true, "net_moment_μB_per_formula_unit": 19.0, "magnetisation_T": 0.77, "site_moments_μB": {"Mn": 4.1, "F": 0.04}, "spin_polarisation_at_fermi_level_percent": 100, "whole_band_gap_of_the_insulating_spin_eV": 7.55, "list_of_orders": [{"order": "parallel spins", "energy_meV_per_magnetic_atom": 0}, {"order": "spins opposed in 1/6 of the Mn–Mn pairs at 4.15 Å and 1/3 at 5.87 Å", "energy_meV_per_magnetic_atom": 16.4}, {"order": "spins opposed in 1/3 of the Mn–Mn pairs at 4.15 Å and 2/3 at 5.87 Å", "energy_meV_per_magnetic_atom": 33}, {"order": "spins opposed in 1/3 of the Mn–Mn pairs at 4.15 Å and half at 5.87 Å", "energy_meV_per_magnetic_atom": 33}, {"order": "spins opposed in all of the Mn–Mn pairs at 4.15 Å and none at 5.87 Å", "energy_meV_per_magnetic_atom": 199}]}, "ground_state": {"method": "r²SCAN+U", "program": "dft", "energy_above_hull_meV_per_atom": 14}, "notes_on_the_results": {"notes": ["By their coarse meshes of k-points, the list's energies can be several meV off.", "The pairs that F bridges at over 140° are Mn–F–Mn at 4.15 Å (177°).", "This is the lowest state found from six collinear starts. The list's distances and energies, per Mn, are from rougher runs with fewer k-points, on the structure relaxed from parallel spins. With the two compared states relaxed and with the full k-points, the best other state of short period (spins opposed in 1/3 of the pairs at 4.15 Å and 2/3 at 5.87 Å) lies 16.3 meV per Mn higher. An order that turns over less often, as with two layers up and two down, or unevenly, as with one spin in four, lies closer to parallel spins, at +14.3 meV per Mn with the full k-points, but isn't counted as the best other state. The list leaves out further states, from +58 up.", "The best other state, which lay at +33 meV per Mn in the rougher runs, has relaxed into a structure that differs from the ground state's by a strain of up to 1.8%. A start with parallel spins that is relaxed from there reaches no clearly lower form.", "The electrons with a U may settle in several states, and this is the lowest that a search found in this cell.", "It is a half-metal, with its gap in the minority spin.", "The crystal comes out as a metal with its U, which suits insulators: a U favours moments, and an order of charges or orbitals that would open a gap can be missed."]}}